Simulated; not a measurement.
{"material": "Two layers of CdI₂, parallel", "series": ["One layer on CdI₂, parallel, on a common lattice: the upper layer changes", "CdI₂ on one layer, parallel, on a common lattice: the lower layer changes", "Bilayers of one compound, octahedral (T), with a centre of inversion: the compound changes"], "method": "Plane-wave PAW DFT in VASP, with static nuclei and a dipole correction, for a free-standing stack. It's relaxed in r²SCAN+rVV10 at 380 eV and 9×9 k-points, and again in each of rev-vdW-DF2, optB86b-vdW and LDA, on that method's own lattice. The lattice is the lone layer's. HSE06-D3(BJ) gives single points on the r²SCAN+rVV10 structures, at 350 eV and 6×6 k-points. Levels are generalised Kohn–Sham ones, on the mesh and the lines of symmetry, or for HSE06 on its mesh and at the main method's edges and valleys. Spin–orbit coupling is left out unless it's named, and starts with spin were tried in r²SCAN+rVV10. Each layer's type of structure is assumed, and it may never have been made in that form. The whole upper layer is shifted along the cell's long diagonal, and at each shift only its mean place in the plane is held. Each stacking keeps its symmetry, which in the hollows is threefold. Barriers and stresses are read from a Fourier series through those energies and slopes. Real bilayers switch by moving their walls, so the barrier gives no coercive field. The FFT grids are set by hand, so that compared runs share them, and VASP warns wherever one is under its accurate size.", "definitions": "In the eclipsed stacking the facing anions lie over each other, and the hollow ones are a third and two thirds of the cell's long diagonal from it. A stacking's letters are its planes' sites from the bottom, with capitals for the anions and a space between layers. Two layers are parallel if the sites run the same way from the first plane of each to its second. The binding energy is against the layers alone on the same lattice, per area of one interface, and a spacing is between the facing planes of atoms.", "known_errors": ["Against measurements, r²SCAN+rVV10's mean absolute error, as a share of their mean, is 16% for the steps of BN's and four dichalcogenides' parallel stacks of 2 to 6 layers (chiefly Wang et al., arXiv:2108.07659, and Cao et al., arXiv:2407.20303; 14 values, mostly too low; 18% in changes between like cases, with 13 of 16 the right way; mark met); 2.8% for a BN bilayer's steps up to 1.7 GPa (arXiv:2609.30491; 5 values, mostly too high; 13% in changes between like cases, with 10 of 10 the right way; mark met); 6% for the splittings at K between the layers of WSe₂ (2 values; 36% in changes between like cases, with 1 of 1 the right way; mark met); 7% for bilayers' shear modes (10 values, mostly too low; 29% in changes between like cases, with 4 of 4 the right way; mark met); 6% for their breathing modes (7 values, mostly too low; 48% in changes between like cases, with 5 of 5 the right way; mark met); 51% for a shear wall's width in WS₂ (Weston et al., arXiv:1911.12664, who don't define it; 1 value, too high; mark missed); 0.3% for hexagonal layers' lattice constants, against their bulk crystals' (11 values, mostly too high; 2.2% in changes between like cases, with 53 of 53 the right way; mark met); 1.6% for the distances between layers' middles, against their bulk crystals' (13 values, mostly too high; 3.4% in changes between like cases, with 67 of 67 the right way; mark met). The marks are our own, and were set beforehand.", "Barriers and binding energies weren't checked against measurements. In an early sample of these bilayers, the bridge's energy differs from the RPA's by 6% (40 cases, and 30% at worst) in r²SCAN+rVV10, and by 77% (40 cases, mostly above, and 124% at worst) in HSE06-D3(BJ). Neither the RPA nor HSE06-D3(BJ) has its own spacings, on which that energy depends steeply.", "The LDA has no long-range dispersion. Its binding energies in an early sample of bilayers differ from r²SCAN+rVV10's by 34% (144 cases, mostly below, and 50% at worst).", "In an early sample, Quantum ESPRESSO differs from VASP by 7% (47 cases, mostly below, and at worst −9.9 against +1.9 mV) in the step, and 11% (56 cases, mostly below, and 18% at worst) in the bridge's energy. Each such percentage is the sum of the differences' sizes over the sum of the values'. A later case can differ by more than the sample's worst.", "A Janus layer's own step differs between the codes through Quantum ESPRESSO's potentials, which were made for PBE. In one MoSSe layer its step is 11% under VASP's with PseudoDojo's and 5% over with SG15's, while harder potentials move VASP's by under 2%.", "Band edges and gaps weren't checked against measurements. These methods' gaps, HSE06's included, are usually under a free layer's quasiparticle gap."], "layers_from_the_bottom": [{"layer": "CdI₂", "structure": "octahedral (T)", "r²SCAN+rVV10": {"own_lattice_constant_A": 4.238, "strain_percent": 0.0, "size_of_its_own_step_V": 0.0}}], "symmetry": "The pair has a centre of inversion at every shift, so no stacking has a dipole, and it isn't a sliding ferroelectric.", "lattice_constant_A": {"r²SCAN+rVV10": 4.238, "rev-vdW-DF2": 4.244, "optB86b-vdW": 4.231, "LDA": 4.147}, "binding_energy_in_the_lower_hollow_meV_per_A2": {"r²SCAN+rVV10": 11.68, "LDA": 8.03}, "stackings": {"first hollow": {"sites": "AbC AbC", "spacing_A": {"r²SCAN+rVV10": 3.495, "rev-vdW-DF2": 3.412, "optB86b-vdW": 3.415, "LDA": 3.28}, "upward_force_left_on_the_upper_layer_eV_per_A_per_cell": {"HSE06-D3(BJ)": -0.078}, "shear_mode_of_rigid_layers_per_cm": {"r²SCAN+rVV10": 11.3, "rev-vdW-DF2": 12.0, "optB86b-vdW": 12.0, "LDA": 12.9}, "breathing_mode_of_rigid_layers_per_cm": {"r²SCAN+rVV10": 21.9, "rev-vdW-DF2": 22.2, "optB86b-vdW": 22.4, "LDA": 23.5}, "gap_eV": {"r²SCAN+rVV10": 2.801, "rev-vdW-DF2": 2.25, "rev-vdW-DF2 with spin–orbit coupling": 1.933, "optB86b-vdW": 2.271, "LDA": 2.209, "HSE06": 3.33}, "valence_and_conduction_edges_against_the_vacuum_above_eV": {"r²SCAN+rVV10": [-6.589, -3.788], "rev-vdW-DF2": [-6.407, -4.157], "rev-vdW-DF2 with spin–orbit coupling": [-6.058, -4.125], "optB86b-vdW": [-6.357, -4.086], "LDA": [-6.284, -4.074], "HSE06": [-6.905, -3.575]}, "their_places": {"r²SCAN+rVV10": ["0.18 of the way from Γ to M, with 50% and 50% on the layers from the bottom", "M, with 50% and 50% on the layers from the bottom"], "rev-vdW-DF2 with spin–orbit coupling": ["Γ, with 50% and 50% on the layers from the bottom", "M, with 50% and 50% on the layers from the bottom"], "HSE06": ["0.18 of the way from Γ to M, with 50% and 50% on the layers from the bottom", "M, with 50% and 50% on the layers from the bottom"]}}, "second hollow": {"sites": "AbC BcA", "energy_over_the_first_hollow_meV_per_cell": {"r²SCAN+rVV10": 1.57, "LDA": 6.3, "HSE06-D3(BJ)": 3.79}, "spacing_A": {"r²SCAN+rVV10": 3.509, "rev-vdW-DF2": 3.441, "optB86b-vdW": 3.442, "LDA": 3.316}, "upward_force_left_on_the_upper_layer_eV_per_A_per_cell": {"HSE06-D3(BJ)": -0.073}, "shear_mode_of_rigid_layers_per_cm": {"r²SCAN+rVV10": 11.0, "rev-vdW-DF2": 11.3, "optB86b-vdW": 11.3, "LDA": 11.9}, "breathing_mode_of_rigid_layers_per_cm": {"r²SCAN+rVV10": 22.0, "rev-vdW-DF2": 22.4, "optB86b-vdW": 22.5, "LDA": 23.4}, "gap_eV": {"r²SCAN+rVV10": 2.668, "rev-vdW-DF2": 2.117, "rev-vdW-DF2 with spin–orbit coupling": 1.802, "optB86b-vdW": 2.141, "LDA": 2.044, "HSE06": 3.202}, "valence_and_conduction_edges_against_the_vacuum_above_eV": {"r²SCAN+rVV10": [-6.59, -3.922], "rev-vdW-DF2": [-6.406, -4.289], "rev-vdW-DF2 with spin–orbit coupling": [-6.058, -4.256], "optB86b-vdW": [-6.357, -4.217], "LDA": [-6.288, -4.244], "HSE06": [-6.907, -3.704]}, "their_places": {"r²SCAN+rVV10": ["0.18 of the way from Γ to M, with 50% and 50% on the layers from the bottom", "M, with 50% and 50% on the layers from the bottom"], "rev-vdW-DF2 with spin–orbit coupling": ["Γ, with 50% and 50% on the layers from the bottom", "M, with 50% and 50% on the layers from the bottom"], "HSE06": ["0.18 of the way from Γ to M, with 50% and 50% on the layers from the bottom", "M, with 50% and 50% on the layers from the bottom"]}}, "bridge": {"sites": "midway between the hollows", "energy_over_the_first_hollow_meV_per_cell": {"r²SCAN+rVV10": 16.29, "LDA": 19.65, "HSE06-D3(BJ)": 24.95}, "spacing_A": {"r²SCAN+rVV10": 3.638, "LDA": 3.444}, "upward_force_left_on_the_upper_layer_eV_per_A_per_cell": {"HSE06-D3(BJ)": -0.073}}, "eclipsed": {"sites": "AbC CaB", "energy_over_the_first_hollow_meV_per_cell": {"r²SCAN+rVV10": 72.08, "LDA": 66.95, "HSE06-D3(BJ)": 109.58}, "spacing_A": {"r²SCAN+rVV10": 4.223, "rev-vdW-DF2": 4.145, "optB86b-vdW": 4.127, "LDA": 4.077}, "upward_force_left_on_the_upper_layer_eV_per_A_per_cell": {"HSE06-D3(BJ)": -0.058}}}, "sliding_between_the_hollows": {"methods_agree_on_the_lower_hollow": "yes", "barrier_from_the_lower_hollow_meV_per_cell": {"r²SCAN+rVV10": 16.31, "LDA": 19.9}, "barrier_from_the_lower_hollow_meV_per_A2": {"r²SCAN+rVV10": 1.049, "LDA": 1.336}, "barrier_from_the_higher_hollow_meV_per_cell": {"r²SCAN+rVV10": 14.75, "LDA": 13.59}, "largest_shear_stress_out_of_the_lower_hollow_MPa": {"r²SCAN+rVV10": 208.0, "LDA": 262.0}}, "r²SCAN+rVV10_along_the_long_diagonal": {"shift_from_the_eclipsed_stacking_A": [0.0, 1.223, 2.447, 3.058, 3.67, 4.282, 4.893, 6.117], "energy_meV_per_cell": [72.08, 45.96, 0.0, 8.93, 16.29, 10.32, 1.57, 46.63], "spacing_A": [4.223, 3.911, 3.495, 3.573, 3.638, 3.587, 3.509, 3.921]}, "r²SCAN+rVV10_structure_in_the_first_hollow": {"cell_A": [[3.67, -2.1189, 0.0], [3.67, 2.1189, 0.0], [0.0, 0.0, 25.0]], "fractional_positions": {"I": "0.0000 0.0000 0.2920; 0.6667 0.6667 0.4301; 0.0000 0.0000 0.5699; 0.6667 0.6667 0.7080", "Cd": "0.3333 0.3333 0.3610; 0.3333 0.3333 0.6390"}}, "run_times": ["r²SCAN+rVV10 relaxation in VASP, 6 runs (3 to 6 atoms): 107 to 434 s each on 8 vCPUs (AMD EPYC).", "r²SCAN+rVV10 relaxation in VASP, 6 runs (6 atoms): 274 to 965 s each on 16 vCPUs (AMD EPYC, Intel Xeon).", "r²SCAN+rVV10 single point and bands in VASP, 2 runs (6 atoms): 271 to 279 s each on 16 vCPUs (AMD EPYC, Intel Xeon).", "r²SCAN+rVV10 single points in VASP, 2 runs (6 atoms): 1,025 to 1,364 s each on 8 vCPUs (AMD EPYC).", "rev-vdW-DF2 relaxation in VASP, 10 runs (3 to 6 atoms): 35 to 477 s each on 8 vCPUs (AMD EPYC).", "rev-vdW-DF2 single point and bands in VASP, 2 runs (6 atoms): 127 to 149 s each on 8 vCPUs (AMD EPYC, Intel Xeon).", "rev-vdW-DF2 single point and bands with spin–orbit coupling in VASP, 2 runs (6 atoms): 438 to 483 s each on 16 vCPUs (AMD EPYC).", "rev-vdW-DF2 single points in VASP, 2 runs (6 atoms): 414 to 475 s each on 8 vCPUs (AMD EPYC).", "optB86b-vdW relaxation in VASP, 10 runs (3 to 6 atoms): 48 to 786 s each on 8 vCPUs (AMD EPYC, Intel Xeon).", "optB86b-vdW single point and bands in VASP, 2 runs (6 atoms): 124 to 159 s each on 8 vCPUs (AMD EPYC).", "optB86b-vdW single points in VASP, 2 runs (6 atoms): 348 to 351 s each on 8 vCPUs (AMD EPYC).", "LDA relaxation in VASP, 10 runs (3 to 6 atoms): 17 to 377 s each on 8 vCPUs (AMD EPYC, Intel Xeon).", "LDA single point and bands in VASP, 2 runs (6 atoms): 116 to 157 s each on 8 vCPUs (AMD EPYC).", "LDA single points in VASP, 2 runs (6 atoms): 200 to 211 s each on 8 vCPUs (AMD EPYC).", "HSE06-D3(BJ) single point in VASP, 4 runs (6 atoms): 444 to 686 s each on 32 vCPUs (AMD EPYC, Intel Xeon).", "r²SCAN+rVV10 single points with spin in VASP, 2 runs (6 atoms): 406 to 757 s each on 8 vCPUs (AMD EPYC).", "r²SCAN+rVV10 single points of the layers, together and alone, in VASP, 2 runs (6 atoms): 331 to 435 s each on 8 vCPUs (AMD EPYC, Intel Xeon)."]}